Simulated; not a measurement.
{"formula": "Y2Pd5Pt", "space_group": "Pbam", "property": "Bader charges", "method": {"name": "r²SCAN, with Bader's analysis of the density", "program": "our DFT code", "known_error": "In our tests on over 100 crystals, our DFT code's and VASP's mean charges of an element differed by 0.01 e in the median, and by about 0.3 e at most, in perchlorates, where our DFT code's match a calculation with all the electrons."}, "notes": ["A Bader charge is not an oxidation state: in a salt it's usually smaller, and in an alloy it also counts how the atoms share the space.", "Our own script averages the atoms' charges, and gives any maximum of the density on a bond between two like atoms of a non-metal or metalloid to those atoms.", "Electrons between the atoms, as in an electride, count as an atom's unless the density has a maximum there.", "The values leave out spin–orbit coupling."], "values": {"mean_charges_e": {"Y": 1.75, "Pd": -0.52, "Pt": -0.89}, "mean_basin_volumes_Å3": {"Y": 13.0, "Pd": 18.1, "Pt": 20.7}}, "structure": {"cell": {"a": 5.791, "b": 11.587, "c": 4.097}, "sites": [["Y", "4g", 0.2506, 0.1246, 0], ["Pd", "2b", 0, 0, 0.5], ["Pd", "4g", 0.2499, 0.3748, 0], ["Pd", "4h", -0.0002, 0.7495, 0.5], ["Pt", "2d", 0, 0.5, 0.5]], "relaxed_in": "r²SCAN", "starting_structure": "a calculated one from the Alexandria database"}, "ground_state": {"method": "r²SCAN", "program": "our DFT code", "energy_above_hull_meV_per_atom": 2, "magnetic_order": "none"}, "run_times": {"this_property": ["Our DFT code, r²SCAN single point with Bader charges (16 atoms, 324 k-points): 15 s on 16 vCPUs (AMD EPYC)."]}}